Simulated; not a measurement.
{"formula": "La4Rh2Ir", "space_group": "Fdd2", "property": "Bader charges", "method": {"name": "r²SCAN, with Bader's analysis of the density", "program": "our DFT code", "known_error": "In our tests on over 100 crystals, our DFT code's and VASP's mean charges of an element differed by 0.01 e in the median, and by about 0.3 e at most, in perchlorates, where our DFT code's match a calculation with all the electrons."}, "notes": ["Sites are numbered by element in the order of the structure's list, and are given only where an element's atoms differ by 0.05 e or more.", "A Bader charge is not an oxidation state: in a salt it's usually smaller, and in an alloy it also counts how the atoms share the space.", "Our own script averages the atoms' charges, and gives any maximum of the density on a bond between two like atoms of a non-metal or metalloid to those atoms.", "Electrons between the atoms, as in an electride, count as an atom's unless the density has a maximum there.", "The values leave out spin–orbit coupling."], "structure": {"cell": {"a": 12.69, "b": 14.844, "c": 8.499}, "sites": [["La", "16b", 0.1187, 0.1668, 0], ["La", "16b", 0.1225, 0.1666, 0.4914], ["Rh", "16b", 0.0044, 0.25, 0.2476], ["Ir", "8a", 0, 0, 0.0031]], "relaxed_in": "r²SCAN", "starting_structure": "a calculated one from the Alexandria database"}, "values": {"mean_charges_e": {"La": 1.25, "Rh": -1.64, "Ir": -1.71}, "charges_of_unlike_sites_e": {"La1": 1.29, "La2": 1.2}, "mean_basin_volumes_Å3": {"La": 26.4, "Rh": 31.8, "Ir": 30.7}}, "ground_state": {"method": "r²SCAN", "program": "our DFT code", "energy_above_hull_meV_per_atom": 46, "magnetic_order": "none"}, "run_times": {"this_property": ["Our DFT code, r²SCAN single point with Bader charges (14 atoms, 240 k-points): 35 s on 16 vCPUs (AMD EPYC)."]}}